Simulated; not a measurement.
{"formula": "Ir4Ge5", "space_group": "P-4c2", "property": "surface energy and band edges", "of": {"face": "(0 0 1)", "terminations": ["IrGe2, with Ir at 1.35 Å beneath it as cut", "Ir, with 2 Ge at 0.58 Å beneath it as cut"]}, "method": {"name": "r²SCAN on a slab, with HSE06 for the band edges that are marked so", "program": "dft", "known_error": "We haven't tested such a face's values against measurement."}, "notes": ["The surface stress is rough: in our test on one face of a metal, it went from 0.8 to 1.9 N/m with the mesh and the thickness.", "The cut breaks 18.8 Ir–Ge (2.46 to 2.53 Å) bonds per nm², for the two new faces together.", "The slab's two sides differ, so its energy and stress are their means, and any pair of numbers is in the order of the terminations.", "The slab is bare and stoichiometric. A learned potential (PET-OMat) chose its cut and starting positions, from which r²SCAN relaxed it, with its middle held. A reconstruction may have been missed.", "The values leave out spin–orbit coupling.", "The remaining notes are on the crystal's structure and ground state.", "In an intermetallic compound, boride, carbide or silicide of a transition metal, the gap in r²SCAN can be too wide as well as too narrow."], "caution": "Some of these results are doubtful; see the notes after them.", "values": {"mean_surface_energy_J_per_m2": 1.97, "ionisation_energy_eV": null, "electron_affinity_eV": null, "mean_tensile_surface_stress_averaged_over_directions_N_per_m": -0.4, "outer_atoms_move_out_from_slab_middle_A": [{"Ir": -0.19, "Ge": 0.02}, {"Ir": -0.35}]}, "structure": {"cell": {"a": 5.643, "c": 18.365}, "sites": [["Ir", "2a", 0, 0, 0.25], ["Ir", "2c", 0, 0, 0], ["Ir", "4h", 0.5, 0.5, 0.1361], ["Ir", "4i", 0, 0.5, 0.0557], ["Ir", "4i", 0, 0.5, 0.3237], ["Ge", "4e", 0.3222, 0.3222, 0.25], ["Ge", "8j", 0.1465, 0.2252, 0.6448], ["Ge", "8j", 0.1961, 0.341, 0.4445]], "relaxed_in": "r²SCAN", "starting_structure": "a calculated one from the Materials Project", "slab": {"atoms": 72, "thickness_A": 36.7, "surface_cell": {"a": 5.64, "b": 5.64, "gamma": 90.0}}}, "ground_state": {"method": "r²SCAN", "program": "dft", "energy_above_hull_meV_per_atom": 0, "magnetic_order": "none"}, "notes_on_the_results": {"notes": ["Once relaxed, the slab seems to have an electric field inside, which tilts its levels from one face to the other. So its levels are unreliable, and aren't given as values.", "The slab has no gap, because its faces have states of their own or charge passes between them. Moments or a larger reconstruction could open a gap and lower the energy.", "Another cut of this face gives 1.74 J/m².", "The remaining notes are on the crystal's structure and ground state.", "Learned potentials relaxed some other structures of this formula and put them higher, and DFT didn't calculate them, so one may still be lower.", "The ground state's band edges weren't searched for again with spin–orbit coupling, so its gap with that may be too wide."]}, "run_times": {"this_property": ["The learned potential PET-OMat, first guess at the structure, which DFT may not use (36 atoms): 16 s on 4 vCPUs (AMD EPYC).", "The learned potential PET-OMat, screening and relaxations of candidate slabs, 4 runs: from 2.5 min (at most 128 atoms, 1 face) to 6.3 min (at most 128 atoms, 9 faces) on 16 vCPUs (AMD EPYC), summing to 16 min.", "r²SCAN single point, 30 runs: from 26 s (72 atoms, 9 k-points, cell with vacuum) to 14 min (180 atoms, 20 k-points, cell with vacuum) on 16 vCPUs (AMD EPYC), summing to 2.3 h.", "r²SCAN single point, 3 runs (36 atoms): from 30 s (50 k-points) to 61 s (60 k-points) on 4 vCPUs (AMD EPYC), summing to 2.4 min.", "r²SCAN relaxation in a fixed cell, 16 runs (cell with vacuum): from 36 s (36 atoms, 16 k-points, 7 steps) to 11 min (108 atoms, 14 k-points, 11 steps) on 16 vCPUs (AMD EPYC), summing to 69 min.", "r²SCAN relaxation in a fixed cell, 2 runs (180 atoms, 14 k-points, cell with vacuum, 6 steps): 6.5 to 8.6 min each on 32 vCPUs (AMD EPYC).", "HSE06 single point with band energies, 2 runs (36 atoms, 18 k-points): 55 s (bands at 2 k-points) and 1.7 min (bands at 3 k-points) on 32 vCPUs (AMD EPYC).", "r²SCAN single point with band energies (36 atoms, 36 k-points, bands at 1 k-point): 31 s on 4 vCPUs (AMD EPYC).", "HSE06 single point, 3 runs (cell with vacuum): from 3.2 min (36 atoms, 16 k-points) to 21 min (72 atoms, 8 k-points) on 16 vCPUs (AMD EPYC), summing to 32 min.", "HSE06 single point (72 atoms, 8 k-points, cell with vacuum): 10 min on 32 vCPUs (Intel Xeon).", "Together these used 84 vCPU-hours.", "These runs were for 6 cuts of its faces together."]}}